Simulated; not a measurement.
{"material": "amorphous SiO₂/largely crystalline HfO₂ with an oxide layer of 75% Ba and 25% Ge", "family": "dipole layers between amorphous silica and largely crystalline hafnia", "design": {"dopant": "Ba", "codopant": "Ge", "share": 25}, "added_cations_1e14_per_cm2": {"Ba": 5.44, "Ge": 1.81}, "method": "Learned potentials made this structure. NEP89 quenched the two films, and PET-MAD relaxed them, and then, with every mass set to 25 u, melted the middle of the stack at 5000 K, held it at 3200 K for 4.5 ps, cooled it to 1400 K in 9 ps and then to 100 K, and relaxed it. r²SCAN at 500 eV (PAW, Γ point, dipole correction) then relaxed it for up to 12 steps, towards 0.12 eV/Å. Atoms tagged 0 stayed where the potentials put them, and those tagged 2 moved as one body. The undoped stacks' and crystalline oxides' values were calculated beforehand in the DFT code, with the same PAW files. A threshold shift is the vacuum step of a blank, which is the same stack with a layer of HfO₂, less this stack's.", "check_against_measurements": "This method missed its check: for six elements, differences between mean shifts were 0.32 V off, where 0.25 was allowed and predicting no change gives 0.44. That supports a large change's direction, and not its size. The other quantities are unchecked. No measured shift was compared for Ba. No measured shift was compared for Ge.", "limits": "There is no silicon channel, gate metal or fixed charge, and the layer was put at the interface by hand. The potentials have no explicit long-range electrostatics. PET-MAD's energies favour large dipoles more than r²SCAN's do, so it probably exaggerates differences between layers. The slab's free faces can set its gap. The melt's height is fixed by an assumed volume for each oxide, which the added thickness mostly repeats.", "note": "This is one small glass. Its step scatters from glass to glass by 0.6 to 1.2 V, depending on the layer, so only the mean of many is a prediction. A state's shares are as the DFT code divides it among the atoms, and another division would give other shares.", "zero_of_the_shifts": "The blank only adds HfO₂ to HfO₂, which should shift nothing, yet its vacuum step lies 0.26 ± 0.05 V from that of the stack with no layer, for an unknown cause. So the zero of these shifts is unsure by about that much, and those from the blank were mostly more negative than the measured ones.", "threshold_shift_of_all_cells_V": {"mean": -1.152, "standard_error": 0.093, "cells": 126, "mean_from_the_stack_with_no_layer": -0.889}, "r2SCAN": {"vacuum_step_hafnia_less_silica_eV": -0.063, "slab_gap_eV": 3.83, "highest_filled_state_shares": {"O": 0.95, "Si": 0.0, "Hf": 0.03, "Ba": 0.02, "Ge": 0.0}, "lowest_empty_state_shares": {"O": 0.64, "Si": 0.3, "Hf": 0.01, "Ba": 0.02, "Ge": 0.03}, "threshold_shift_V": -1.306, "largest_force_left_eV_per_angstrom": 0.212, "dopants": {"Ba": {"effective_coordination_number": 5.63, "oxygen_bond_angstrom": 2.703, "share_of_its_oxygens_on_Si": 0.5, "share_of_its_oxygens_on_Hf": 0.54}, "Ge": {"effective_coordination_number": 3.95, "oxygen_bond_angstrom": 1.755, "share_of_its_oxygens_on_Si": 0.5, "share_of_its_oxygens_on_Hf": 0.38}}, "Si_O_Si_bridges": 41, "oxygens_on_one_Si": 13, "O_O_bonds": 0}, "structure_from_the_learned_potentials": {"cell_angstrom": [10.5, 10.5, 30.0], "elements": "O O Si O O O O Si Si O O Si O O O Si O O Si Si Si O O Si O O O Si O O Si Si O O O O O Si Si O O O Si Si O O Si O O Si O O O O O O O O O Si O Si Si O O O O Si Si O O Si Hf O O O Hf Hf O O O Hf O Hf O Hf Hf O O Hf Hf O O O O Hf O O O O Hf Hf O Hf Hf O O O O O O O O O Hf Hf Hf Hf O O O O O Hf O O Hf O O O O Hf O O O Hf Hf O O O Hf O O O O O Ba Ge O O O O Ba Ba Ba O Ba O O O Ba Ge", "tags": "100010111010110001101101111100110011101101010001000101011110010100001000112212121111212222222122211212122112112211121222122111111112122211221221111111111111111111", "positions_angstrom": [[1.673, 3.334, 11.153], [0.514, 7.755, 8.254], [7.578, 5.099, 6.292], [5.448, 2.96, 7.647], [1.03, 1.24, 12.808], [6.96, 9.418, 6.075], [1.979, 7.434, 12.177], [8.266, 2.872, 11.119], [2.773, 0.445, 9.763], [1.35, 4.02, 5.708], [9.974, 1.975, 14.859], [0.034, 3.964, 6.692], [1.765, 0.513, 15.264], [5.791, 1.147, 12.104], [3.249, 5.728, 5.938], [6.077, 6.374, 8.546], [7.47, 6.648, 5.719], [9.66, 6.28, 9.825], [0.82, 1.959, 11.387], [3.808, 7.034, 6.702], [3.26, 3.681, 11.366], [7.637, 2.881, 12.624], [5.039, 7.69, 5.874], [0.502, 0.852, 14.336], [3.146, 5.174, 11.94], [8.185, 9.816, 10.602], [7.466, 1.805, 10.263], [5.66, 7.079, 11.542], [6.71, 7.757, 7.979], [0.316, 5.029, 7.884], [7.93, 0.491, 9.496], [4.215, 0.949, 12.386], [4.504, 6.445, 8.076], [2.979, 3.756, 7.779], [10.249, 9.913, 14.252], [1.312, 1.02, 10.178], [8.118, 4.182, 10.199], [4.164, 3.02, 8.604], [8.392, 5.699, 10.655], [8.537, 5.762, 12.206], [4.05, 3.232, 5.456], [1.898, 6.139, 9.807], [5.555, 2.891, 6.04], [9.571, 8.477, 14.473], [9.461, 0.794, 8.886], [3.743, 1.508, 9.012], [9.966, 0.881, 7.357], [3.731, 2.55, 12.415], [0.534, 10.145, 7.044], [2.902, 4.169, 6.188], [2.411, 9.718, 8.784], [6.672, 6.385, 10.187], [6.595, 4.036, 5.528], [6.169, 8.593, 11.832], [0.008, 2.388, 7.08], [7.664, 0.212, 13.431], [5.621, 6.19, 12.814], [4.257, 7.2, 10.709], [3.535, 0.102, 11.157], [0.559, 6.25, 8.895], [9.084, 4.483, 6.127], [6.788, 1.615, 13.311], [1.488, 8.949, 7.698], [4.242, 3.772, 10.052], [8.576, 0.774, 6.547], [6.12, 1.372, 5.865], [6.996, 5.216, 7.828], [7.029, 0.372, 6.801], [2.795, 6.585, 11.134], [2.605, 8.134, 6.812], [6.599, 0.377, 8.426], [6.583, 7.89, 6.355], [1.636, 2.435, 19.233], [2.989, 3.93, 18.779], [6.526, 5.579, 24.536], [1.608, 0.331, 22.73], [4.326, 3.893, 20.352], [2.718, 9.078, 23.012], [0.86, 2.139, 17.442], [9.384, 3.83, 22.532], [5.495, 0.575, 18.738], [0.182, 3.457, 16.095], [8.203, 3.741, 18.839], [9.429, 3.685, 20.448], [4.084, 2.081, 24.501], [1.691, 5.765, 18.886], [0.132, 0.328, 24.118], [4.138, 0.332, 22.536], [9.333, 2.081, 24.492], [2.721, 2.081, 23.021], [7.968, 5.578, 23.009], [9.331, 5.584, 24.488], [6.528, 9.074, 24.537], [10.491, 1.79, 20.242], [1.275, 2.079, 24.544], [5.383, 0.325, 24.121], [4.135, 3.828, 22.537], [8.664, 6.717, 18.406], [0.222, 7.359, 14.736], [6.854, 3.826, 22.73], [9.902, 6.564, 16.711], [5.382, 7.326, 24.115], [0.377, 4.914, 17.55], [5.382, 3.827, 24.122], [7.97, 2.078, 23.014], [8.058, 2.078, 20.916], [3.059, 5.644, 20.835], [1.605, 3.829, 22.731], [8.362, 5.565, 20.775], [8.106, 9.049, 20.942], [9.382, 7.328, 22.525], [6.854, 0.327, 22.727], [0.653, 6.801, 20.176], [1.081, 7.264, 17.456], [9.172, 0.214, 20.292], [0.13, 3.829, 24.12], [4.376, 7.208, 20.436], [2.718, 5.581, 23.015], [1.274, 5.581, 24.538], [9.386, 0.333, 22.53], [4.716, 8.39, 16.339], [4.132, 7.326, 22.531], [6.527, 2.075, 24.541], [6.768, 2.079, 19.287], [8.742, 8.3, 15.876], [3.581, 9.068, 20.712], [4.128, 0.509, 20.253], [2.918, 2.192, 20.912], [5.904, 7.641, 19.038], [10.214, 9.243, 19.527], [5.395, 2.138, 20.756], [0.13, 7.328, 24.112], [0.731, 4.196, 19.967], [1.601, 7.329, 22.72], [4.085, 9.077, 24.487], [7.968, 9.078, 23.007], [6.986, 5.422, 18.96], [5.637, 5.527, 20.516], [6.852, 7.328, 22.719], [1.276, 9.076, 24.537], [9.366, 7.482, 20.253], [9.334, 9.079, 24.482], [4.083, 5.581, 24.492], [1.714, 3.859, 15.048], [3.558, 6.777, 18.531], [2.752, 0.737, 18.852], [2.907, 8.61, 14.269], [7.664, 9.404, 12.237], [5.703, 3.724, 18.748], [6.079, 5.866, 17.094], [9.812, 2.482, 11.288], [8.176, 0.696, 18.635], [0.481, 5.345, 13.136], [6.888, 10.005, 16.672], [6.992, 4.934, 14.426], [6.237, 2.146, 14.704], [3.612, 2.235, 15.686], [8.645, 8.266, 13.129], [9.375, 4.997, 15.473], [4.018, 0.277, 13.796], [1.186, 9.801, 17.546], [5.007, 7.2, 17.531]]}, "structure_after_r2SCAN": {"cell_angstrom": [10.5, 10.5, 30.0], "elements": "O O Si O O O O Si Si O O Si O O O Si O O Si Si Si O O Si O O O Si O O Si Si O O O O O Si Si O O O Si Si O O Si O O Si O O O O O O O O O Si O Si Si O O O O Si Si O O Si Hf O O O Hf Hf O O O Hf O Hf O Hf Hf O O Hf Hf O O O O Hf O O O O Hf Hf O Hf Hf O O O O O O O O O Hf Hf Hf Hf O O O O O Hf O O Hf O O O O Hf O O O Hf Hf O O O Hf O O O O O Ba Ge O O O O Ba Ba Ba O Ba O O O Ba Ge", "tags": "100010111010110001101101111100110011101101010001000101011110010100001000112212121111212222222122211212122112112211121222122111111112122211221221111111111111111111", "positions_angstrom": [[1.734, 3.446, 10.912], [0.514, 7.755, 8.254], [7.578, 5.099, 6.292], [5.448, 2.96, 7.647], [1.113, 1.654, 12.836], [6.96, 9.418, 6.075], [2.036, 7.606, 11.99], [8.293, 2.943, 11.047], [2.76, 0.452, 9.772], [1.35, 4.02, 5.708], [9.989, 2.122, 14.93], [0.034, 3.964, 6.692], [1.664, 0.497, 15.221], [5.764, 1.291, 12.027], [3.249, 5.728, 5.938], [6.077, 6.374, 8.546], [7.47, 6.648, 5.719], [9.687, 6.283, 9.845], [0.867, 2.122, 11.327], [3.808, 7.034, 6.702], [3.285, 3.796, 11.276], [7.686, 2.948, 12.552], [5.039, 7.69, 5.874], [0.499, 1.039, 14.268], [3.163, 5.283, 11.856], [8.138, 9.835, 10.545], [7.497, 1.854, 10.214], [5.656, 7.149, 11.51], [6.71, 7.757, 7.979], [0.316, 5.029, 7.884], [7.926, 0.521, 9.473], [4.195, 1.063, 12.336], [4.504, 6.445, 8.076], [2.979, 3.756, 7.779], [10.219, 10.224, 13.708], [1.312, 1.037, 10.214], [8.08, 4.245, 10.13], [4.164, 3.02, 8.604], [8.351, 5.749, 10.615], [8.46, 5.82, 12.164], [4.05, 3.232, 5.456], [1.942, 6.158, 9.725], [5.555, 2.891, 6.04], [9.674, 8.783, 14.158], [9.461, 0.794, 8.886], [3.743, 1.508, 9.012], [9.966, 0.881, 7.357], [3.709, 2.662, 12.331], [0.534, 10.145, 7.044], [2.902, 4.169, 6.188], [2.411, 9.718, 8.784], [6.696, 6.434, 10.164], [6.595, 4.036, 5.528], [6.102, 8.678, 11.792], [0.008, 2.388, 7.08], [7.574, 0.294, 13.367], [5.6, 6.248, 12.767], [4.317, 7.238, 10.582], [3.543, 0.134, 11.152], [0.559, 6.25, 8.895], [9.084, 4.483, 6.127], [6.774, 1.737, 13.229], [1.488, 8.949, 7.698], [4.319, 3.839, 9.999], [8.576, 0.774, 6.547], [6.12, 1.372, 5.865], [6.996, 5.216, 7.828], [7.029, 0.372, 6.801], [2.844, 6.681, 11.022], [2.605, 8.134, 6.812], [6.599, 0.377, 8.426], [6.583, 7.89, 6.355], [2.117, 3.12, 18.876], [3.451, 4.634, 18.364], [7.02, 6.329, 24.136], [2.101, 1.081, 22.33], [4.793, 4.629, 19.963], [3.212, 9.828, 22.612], [1.38, 2.666, 17.115], [9.878, 4.58, 22.131], [6.065, 1.228, 18.465], [0.279, 3.804, 15.91], [8.679, 4.488, 18.445], [9.912, 4.423, 20.058], [4.578, 2.831, 24.1], [2.146, 6.349, 18.407], [0.625, 1.078, 23.717], [4.631, 1.082, 22.136], [9.826, 2.831, 24.091], [3.215, 2.831, 22.62], [8.462, 6.328, 22.608], [9.825, 6.334, 24.087], [7.021, 9.824, 24.136], [10.979, 2.532, 19.892], [1.769, 2.829, 24.144], [5.876, 1.075, 23.721], [4.628, 4.578, 22.136], [9.132, 7.408, 18.074], [0.342, 7.677, 14.341], [7.347, 4.576, 22.329], [10.251, 7.012, 16.336], [5.875, 8.076, 23.714], [0.719, 5.387, 17.224], [5.876, 4.577, 23.722], [8.464, 2.828, 22.614], [8.54, 2.828, 20.519], [3.524, 6.364, 20.433], [2.098, 4.579, 22.33], [8.854, 6.308, 20.398], [8.605, 9.792, 20.528], [9.875, 8.078, 22.125], [7.348, 1.077, 22.326], [1.19, 7.633, 19.556], [1.6, 7.641, 16.76], [9.656, 0.967, 19.87], [0.623, 4.579, 23.719], [4.819, 7.929, 20.053], [3.212, 6.331, 22.614], [1.767, 6.331, 24.138], [9.879, 1.083, 22.129], [5.048, 9.111, 16.019], [4.626, 8.076, 22.13], [7.02, 2.825, 24.14], [7.252, 2.827, 18.907], [8.989, 8.697, 15.614], [3.982, 9.809, 20.263], [4.663, 1.259, 19.897], [3.407, 2.927, 20.522], [6.342, 8.367, 18.662], [10.683, 9.995, 19.106], [5.89, 2.902, 20.388], [0.623, 8.078, 23.711], [1.234, 4.923, 19.644], [2.094, 8.079, 22.319], [4.578, 9.827, 24.086], [8.462, 9.828, 22.606], [7.445, 6.167, 18.612], [6.096, 6.272, 20.153], [7.346, 8.078, 22.319], [1.77, 9.826, 24.136], [9.866, 8.219, 19.862], [9.827, 9.829, 24.082], [4.576, 6.331, 24.092], [1.658, 4.095, 14.663], [3.966, 7.528, 18.143], [3.382, 1.548, 18.421], [2.901, 8.729, 14.216], [7.595, 9.494, 12.174], [6.171, 4.471, 18.378], [6.508, 6.577, 16.74], [9.858, 2.628, 11.16], [8.695, 1.515, 18.228], [0.468, 5.57, 12.877], [7.397, 10.668, 16.369], [7.093, 5.109, 14.408], [6.291, 2.288, 14.637], [3.55, 2.402, 15.484], [8.655, 8.366, 12.947], [9.517, 5.39, 15.285], [3.982, 0.454, 13.759], [2.199, 9.936, 17.69], [5.449, 7.916, 17.157]]}, "run_times": ["melt and quench of 2 cells with the learned potential PET-MAD, 64 runs (162 atoms): 2,371 to 5,927 s each on 4 vCPUs (AMD EPYC, Intel Xeon).", "r²SCAN relaxation, 126 runs (162 atoms): 121 to 983 s each on 16 vCPUs (AMD EPYC, Intel Xeon).", "HSE06 single point, 4 runs (162 atoms): 377 to 1,024 s each on 16 vCPUs (AMD EPYC, Intel Xeon).", "r²SCAN relaxation (162 atoms): 635 s on 16 vCPUs (AMD EPYC)."]}